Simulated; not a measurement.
{"film": "amorphous In–Ga–Zn oxide (In:Ga:Zn = 2:1:2)", "defect": "an oxygen vacancy", "series": "Oxygen vacancies in amorphous In–Ga–Zn oxide (In:Ga:Zn = 2:1:2), from site to site", "method": "Plane-wave PAW DFT in our DFT code, at the one k-point (¼, ¼, ¼) and at the film's own fixed lattice. r²SCAN found the structures, with the middle of a smooth cutoff at 330 eV in the searches and then at 540 eV. HSE06, DD-PBE0 and HISS are single points at those structures, at 510 eV. DD-PBE0 has 1/ε∞ = 0.265 of exact exchange, by the film's calculated ε∞, and HISS is a double range-separated hybrid. An even number of electrons was relaxed without spin, and then tested for a lower magnetic state in r²SCAN, but in the hybrids only at saddles with a narrow gap. \"HSE06, relaxed\" is no single point, but has each structure converged again in HSE06. At each charge DFT relaxed starting structures about the site, and for a full shell that stayed there a learned potential proposed more. The lowest form at the site was taken, which needn't be the lowest in the cell. Where hops were searched, it then settled, step by step, into any lower minimum that it reaches with its electrons kept, either over less than 0.2 eV or, if that minimum is no hop away, by a way no higher than its lowest hop. Values are for the settled form unless they say otherwise. A vacancy lies at that O site of the perfect film which is left over when all O are matched to those by the least movement, so it can move while trapped electrons stay on some of the same metals. An ionised one often settles at another site, and its main level then includes that move. Annealing, which wasn't done, would let an ionised one find lower sites and the glass close up further about it, and so raise its levels. A formation energy has the Fermi level at the conduction edge, counts O from ½O₂ and H from ½H₂ at rest, and has Kumagai and Oba's correction for a charge's images. A level (q/q′) is the Fermi level at which those charges tie. Levels are counted from the same method's conduction edge in the perfect cell, with its atoms at rest, so a negative one is in the gap and a positive one in the band. That edge is at Γ, from a 2×2×2 mesh. Electrons that spread over more than a quarter of the atoms are the band's, and give no value. Atoms' shares and charges, lengths and harmonic wavenumbers are r²SCAN's. A free energy adds the ideal gas and three modes for each atom that comes or goes, and no other change in the film's vibrations or edges. To see whether the glass itself had relaxed, each full shell's form was undone, with any missing O put back in the best of up to 25 holes. A form one hop away wasn't, and may include such a gain. It's the end of one of the lowest few hops, and others may end lower. In, Ga and Zn count as bonded to O within 2.65, 2.35 and 2.5 Å, and to H within 2.45, 2.2 and 2.25. A bond to O is broken or made if it passes that by 0.15 Å on both sides. Coordinates are in Å from the O, the vacant site, the H or the middle of two H.", "film's_making": "The film is modelled by 7 cubic, periodic and stoichiometric cells of 161 atoms, with no surface and no hydrogen of their own. A learned potential cooled each from a melt, at 10 K/ps from 1,900 to 700 K, at no pressure. 1 more of this film's cells was dropped for beginning to crystallise. r²SCAN relaxed the cells to zero pressure, though a cube keeps a shear stress of about 1 GPa, and aged them: it put a vacancy (neutral, and +2) or a proton at each O, or a hydride beside each metal atom, relaxed, undid that and relaxed again, and kept any form that was over 0.04 eV lower with no O–O or metal–metal bond. A wider search can still find lower ones. A sputtered or ALD film isn't made so, and its structure may differ.", "known_errors": "At 34 sites r²SCAN's search was repeated with twice the effort and another seed. Of their 60 forms, 49 kept their energy within 0.05 eV. Seven came out lower, by up to 0.4 eV (about 30% of r²SCAN's gap), and four higher, by up to 0.75. Forms in five compositions were relaxed again in cells eight times as large, in r²SCAN at the lower cutoff and with no new search. Some bare vacancies then gave their electrons to the band, and fell by 0.4 to 1.5 eV (30% of r²SCAN's gap or more), so the small cell can hold forms that a film wouldn't. They were all three neutral ones whose filled level lay within 0.3 eV of the conduction edge, three of 13 from there to 0.7, and seven of nine at +1 within 0.6, but none of 13 deeper forms. With electrons kept at the defect, 39 levels moved by 0.05 eV (root mean square; 4% of that gap), and 81 formation energies by 0.06, but 20 others, in which more than five atoms move over 0.5 Å, by 0.18 (15%). At the same structures, 16 r²SCAN levels differed in VASP by 0.04 eV, and 40 formation energies by 0.07 (root mean squares; 3 and 5% of the gap). From each method's conduction edge, 29 levels lay on average 0.57 eV higher in r²SCAN than in the RPA with G₀W₀'s edge, and 0.40 higher in HSE06 (19 and 14% of G₀W₀'s gap). DD-PBE0's and HISS's differed from the RPA's by 2 and 5% of it (root mean squares), though their gaps are 17% wider. Where the ionised vacancy barely stays at its site, how far it settles depends on the search. ", "lab_check": "We found no measured thermodynamic level or formation energy of this defect in an amorphous film, so those and their trends with composition are unchecked. In crystalline ZnO, each method makes the vacancy deep, with no stable +1 charge, as is observed. Its filled level's depth there was 32% (1.0 eV) less than its absorption peak's energy in HSE06, which misses our bar of 0.8 eV, and 9 to 11% less in DD-PBE0 and HISS. With no bar set, 53 neutral vacancies' filled levels in amorphous InGaZnO₄ were compared with the mean optical depths of states in two sorts of transistor, which were put down to vacancies only by comparison with DFT. On average HSE06's were 17 and 31% too shallow, DD-PBE0's 36 and 13% too deep, and HISS's within 15%. HSE06's gap of amorphous InGaZnO₄ is 21% under measured ones, and DD-PBE0's and HISS's are 8 to 9% over.", "cell": {"atoms": "In28 Ga14 Zn28 O91", "side_Å": 12.62, "film's_density_g/cm³": 6.03}, "site": "cell 3, site 75 (InGa2), an O that was chosen at random, apart from its cell's others", "that_O_in_the_perfect_film": {"its_metals_(and_how_many_O_each_has)": "Ga at 1.83 Å (4 O), Ga at 1.84 Å (4 O), In at 2.37 Å (6 O)", "Bader_charge_e": -1.32, "electron's_potential_energy_over_the_mean_at_O_eV": -0.18, "atoms_within_3.5_Å_xyz": "O 0.00 0.00 0.00; Ga 0.34 -1.50 -0.99; Ga 1.39 1.16 0.33; In -2.23 0.62 0.50; O -0.83 -1.15 -2.47; O -0.88 -2.73 -0.23; O 0.63 2.83 0.07; O -1.34 1.44 2.18; O 2.00 1.02 2.05; O 2.09 -1.99 -1.29; Ga -1.05 -0.26 3.07; O 3.00 1.11 -0.61; O -2.47 1.69 -1.33; O 0.74 1.59 -2.78; O -2.45 -1.05 1.96; In -1.38 0.94 -3.00; Zn -2.35 -2.07 -1.42"}, "cell's_gap_eV": {"r²SCAN": 1.2, "HSE06": 2.32, "DD-PBE0": 3.15, "HISS": 3.23, "HSE06, relaxed": 2.36}, "calculated_static_permittivity_in_the_correction": 13.2, "charges": [{"charge": "+2", "starting_structures": "29, of which 6 went to another place or bonding", "film's_change": {"furthest_move": "Ga by 0.99 Å", "move_over_0.5_Å": "2 Ga, 3 O and 1 In", "bonds_broken": "2 In–O and 2 Zn–O", "bonds_made": "2 In–O and 2 Ga–O"}, "atoms_within_3.5_Å_xyz": "Ga 1.84 1.69 0.62; O -1.12 1.28 1.98; In -2.52 0.72 0.61; Ga 0.56 -2.07 -1.76; O -0.81 -0.97 -2.50; O 0.51 2.76 -0.01; O -0.70 -2.74 -0.55; O 1.83 0.76 2.14; O -2.46 1.64 -1.29; Ga -1.12 -0.26 3.08; Zn -2.27 -1.92 -1.40; O 3.07 1.11 -0.59; O 0.77 1.59 -2.87; O -2.57 -0.99 2.01; O 2.32 -2.17 -1.28; In -1.36 1.05 -3.01", "formation_energy_eV": {"r²SCAN": 3.92, "HSE06": 4.0, "DD-PBE0": 4.73, "HISS": 5.02, "HSE06, relaxed": 4.05}, "of_which_the_images'_correction_in_r²SCAN_eV": 0.36, "a_lower_form_one_hop_away": {"hop": "the vacancy moves", "barrier_in_r²SCAN_eV": 0.52, "formation_energy_eV": {"r²SCAN": 3.24, "HSE06": 3.41, "DD-PBE0": 4.16, "HISS": 4.46}}}, {"charge": "+1", "starting_structures": "4, of which 1 gave electrons to the conduction band", "trapped_electrons": {"of_the_highest_filled_level": "Ga with 3 O has 22% (and gains 0.43 e), Ga with 4 O has 17% (and gains 0.29 e)", "closest_of_those_metals": "Ga–Ga at 3.03 Å, against 3.15 in the perfect film"}, "film's_change": {"furthest_move": "O by 1.06 Å", "move_over_0.5_Å": "2 O and 1 Zn", "bonds_broken": "1 Zn–O", "bonds_made": "1 Zn–O"}, "trapped_electrons'_Kohn–Sham_level_eV": {"r²SCAN": -1.15, "HSE06": -1.84, "DD-PBE0": -2.64, "HISS": -2.56, "HSE06, relaxed": -1.83}, "formation_energy_eV": {"r²SCAN": 4.38, "HSE06": 4.39, "DD-PBE0": 4.79, "HISS": 5.19, "HSE06, relaxed": 4.42}, "of_which_the_images'_correction_in_r²SCAN_eV": 0.12}, {"charge": "0", "starting_structures": "25, of which 2 gave electrons to the conduction band", "trapped_electrons": {"of_the_highest_filled_level": "Ga with 3 O has 14% (and gains 0.64 e), Ga with 3 O has 13% (and gains 0.55 e)", "closest_of_those_metals": "Ga–Ga at 2.54 Å, against 3.15 in the perfect film"}, "film's_change": {"furthest_move": "Zn by 0.73 Å", "move_over_0.5_Å": "1 Zn and 1 O", "bonds_broken": "2 Zn–O", "bonds_made": "1 Zn–O"}, "atoms_within_3.5_Å_xyz": "Ga 1.32 0.89 0.23; Ga 0.53 -1.26 -0.88; O -0.99 1.23 1.84; In -2.50 0.72 0.54; O -0.75 -2.59 -0.20; O -0.72 -1.08 -2.42; O 0.72 2.67 -0.02; O 2.00 0.97 1.95; O -2.14 1.72 -1.24; Ga -1.07 -0.27 3.00; Zn -2.25 -1.96 -1.40; O 2.18 -2.08 -1.37; O 3.06 1.10 -0.60; O 0.78 1.57 -2.82; O -2.58 -0.94 1.97; In -1.35 0.94 -3.02; Zn -0.48 3.11 1.52", "trapped_electrons'_Kohn–Sham_level_eV": {"r²SCAN": -1.18, "HSE06": -1.93, "DD-PBE0": -2.73, "HISS": -2.62, "HSE06, relaxed": -1.97}, "formation_energy_eV": {"r²SCAN": 3.52, "HSE06": 3.21, "DD-PBE0": 3.24, "HISS": 3.52, "HSE06, relaxed": 3.21}}], "level_(+2/0)_from_the_conduction_edge_eV": {"r²SCAN": -0.2, "HSE06": -0.39, "DD-PBE0": -0.75, "HISS": -0.75, "HSE06, relaxed": -0.42}, "that_level_with_the_lower_forms_one_hop_away_eV": {"r²SCAN": 0.14, "HSE06": -0.1, "DD-PBE0": -0.46, "HISS": -0.47}, "stable_charge_at_the_conduction_edge,_before_any_hop": {"r²SCAN": "0", "HSE06": "0", "DD-PBE0": "0", "HISS": "0", "HSE06, relaxed": "0"}, "those_methods_agree_on_it": true, "levels_with_every_charge_at_the_chosen_site_eV": {"(+2/+1)": {"r²SCAN": 0.46, "HSE06": 0.39, "DD-PBE0": 0.06, "HISS": 0.17, "HSE06, relaxed": 0.37}, "(+1/0)": {"r²SCAN": -0.86, "HSE06": -1.17, "DD-PBE0": -1.55, "HISS": -1.67, "HSE06, relaxed": -1.21}}, "correlation_energy_U_there,_the_second_electron's_level_less_the_first's_eV": {"r²SCAN": -1.32, "HSE06": -1.57, "DD-PBE0": -1.61, "HISS": -1.84, "HSE06, relaxed": -1.58}, "notes": ["In r²SCAN, the other charge is the stable one after that hop."], "note_on_the_runs": "A run of rough relaxations has up to four, with the time of all and the steps of the longest.", "run_times": ["rough r²SCAN relaxations of a search, in our DFT code, 27 runs (160 to 161 atoms): 42 to 598 s each on 8 vCPUs (AMD EPYC).", "relaxations with a learned potential, and not DFT, 2 runs (160 atoms): 6 to 7 s each on one shared H100.", "r²SCAN relaxation and single point, in our DFT code, 6 runs (160 to 161 atoms): 217 to 458 s each on 8 vCPUs (AMD EPYC).", "single points in HSE06, DD-PBE0, HISS, with the search for lower states, in our DFT code, 4 runs (160 to 161 atoms): 34 to 124 s each on one H200.", "HSE06 relaxation and single point, in our DFT code, 4 runs (160 to 161 atoms): 19 to 61 s each on one H200.", "rough r²SCAN relaxations of a search, in our DFT code (160 atoms): 583 s on 4 vCPUs (Intel Xeon).", "the molecule O₂ in each method, in our DFT code (2 atoms): 48 s on one H200.", "r²SCAN force constants by finite differences, in our DFT code (161 atoms): 217 s on 8 vCPUs (AMD EPYC).", "single points in r²SCAN, HSE06, DD-PBE0, HISS, with the search for lower states, in our DFT code (161 atoms): 119 s on one H200.", "single points in HSE06, with the search for lower states, in our DFT code (161 atoms): 34 s on one H200."]}